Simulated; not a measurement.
{"material": "amorphous Si₃₉Te₆₁", "family": "infrared chalcogenide glasses", "design": {"base": "Te", "second": "Si", "second_percent": 39, "third": null, "third_percent": 0, "fourth": null, "fourth_percent": 0}, "nominal_atomic_percent": {"Si": 39.0, "Te": 61.0}, "method": "A learned potential (a NEP) cooled 6 melts of about 100 atoms (starting temperature 1200 K) at 0.7 K/ps, under 0.3 GPa, and another, PET-MAD, annealed them. r²SCAN+rVV10 then relaxed each glass's atoms and volume at 0 K. The melts were cooled under a load, which was chosen to bring six trial glasses near their measured densities. So fast a quench leaves more disorder than a real glass has, and the composition may really crystallise or unmix. VASP then calculated the cells in r²SCAN+rVV10 at one k-point, without spin. A learned potential proposes how the ions follow a strain or a field, and directions in which it slides are pinned. That can leave one cell's modulus a fifth too high. The moduli are Voigt's averages, an upper bound. Neighbours are counted within 0.4 Å of the sum of their covalent radii but not across four-membered rings, and their means are over the atoms. The mean bond length averages each kind of bond's median. The formation energy is from the elements' crystals and molecules, with no correction. The electrons' responses are plain r²SCAN's. The spectrum is of independent electrons on a finer mesh, with the empty bands raised by HSE06's shift. Tauc's line is fitted where α is 100,000 to 400,000 per cm. The index is at 1550 nm, from that spectrum alone. The index leaves out the defects' absorption, below the Tauc gap or under 0.25 eV in r²SCAN. A nearly gapless cell's index can be a fifth from the others'.", "check_against_measurements": {"summary": "Against measurements on chalcogenide films and glasses, this method's mean error, and its root-mean-square error in a change, were: density 3% low and 4% (32 cases, and 1 with no value); Young's modulus 14% low and 20% (32 cases); index 7% high and 11% (18 cases); dielectric constant κ 4% high and 24% (8 cases, and 2 with no value); Tauc gap 22% low and 29% (27 cases). Over amorphous materials of all sorts, they were 1% high and 2% for 50 bond lengths, and 1% high and 13% for 53 coordination numbers. Between like materials the Tauc gap did no better than predicting no change. There were too few cases to judge dielectric constant κ. No formation energy or thermal conductivity was compared.", "properties": {"density": {"bar": "met", "least_change_taken_as_resolved": "10%"}, "Young's modulus": {"bar": "missed, with an error in a change of 20%, against a bar of 13% and 44% for predicting no change", "least_change_taken_as_resolved": "22%"}, "refractive index": {"bar": "missed, with an error in a change of 11%, against a bar of 3.5% and 22% for predicting no change", "least_change_taken_as_resolved": "13%"}, "mean bond length": {"bar": "missed, with an error in a change of 2.7% among films, against a bar of 2% and 22% for predicting no change", "least_change_taken_as_resolved": "4%"}, "mean coordination number": {"bar": "missed, with an error in a change of 13% (15% among films), against a bar of 10% and 69% for predicting no change", "least_change_taken_as_resolved": "17%"}}, "failed": {"Tauc gap, between like materials": "an error in a change of 29%, against a bar of 9% and 24% for predicting no change"}}, "remarks": ["Tauc's line is fitted to the cells' mean r²SCAN spectrum of independent electrons, raised by that much, where α is 100,000 to 400,000 cm⁻¹."], "density_g_per_cm3": {"mean": 4.296, "standard_error": 0.026, "cells": 6}, "youngs_modulus_gpa": {"mean": 21.602, "standard_error": 1.154, "cells": 6}, "refractive_index": {"mean": 3.02, "standard_error": 0.046, "cells": 4}, "static_dielectric_constant": {"mean": 11.312, "standard_error": 0.692, "cells": 4}, "tauc_gap_ev": {"mean": 1.134, "standard_error": 0.099, "cells": 4}, "mean_coordination": {"mean": 2.79, "standard_error": 0.007, "cells": 6}, "mean_bond_length_angstrom": {"mean": 2.519, "standard_error": 0.001, "cells": 6}, "formation_energy_ev_per_atom": {"mean": 0.027, "standard_error": 0.005, "cells": 6}, "neighbours": {"Si": {"Si": {"number": 1.137, "median_distance_angstrom": 2.36}, "Te": {"number": 2.859, "median_distance_angstrom": 2.535}}, "Te": {"Si": {"number": 1.828, "median_distance_angstrom": 2.535}, "Te": {"number": 0.191, "median_distance_angstrom": 2.804}}}, "spectrum": {"note": "Near and below the gap it includes the defect states that so fast a quench leaves.", "photon_energy_ev": [0.1, 0.6, 1.1, 1.6, 2.1, 2.6, 3.1, 3.6, 4.1], "epsilon_2": [0.0, 0.0, 0.503, 1.991, 4.323, 6.594, 7.93, 8.542, 9.438]}, "notes_on_the_results": {"remarks": ["HSE06's highest filled and lowest empty levels at Γ, which may be a defect's, lie 1.08, 1.00, 0.93, 1.31 eV apart in the cells. It puts the six levels on each side of the gap 0.40 eV further apart, on average, than r²SCAN does.", "The cells' own indices are 2.958, 3.023, 3.147, 2.950, and those cells' mean density is 4.307 g/cm³."]}, "run_times": ["melt and quench on a learned NEP in LAMMPS, and an anneal on PET-MAD-S 1.6, 6 runs (100 atoms): 604 to 713 s each on 4 vCPUs (AMD EPYC).", "r²SCAN+rVV10 relaxation in VASP, 6 runs (100 atoms): 422 to 816 s each on 16 vCPUs (AMD EPYC, Intel Xeon).", "r²SCAN response to a field in VASP, 4 runs (100 atoms): 1,151 to 1,958 s each on 16 vCPUs (AMD EPYC, Intel Xeon).", "r²SCAN+rVV10 force constants in VASP, 4 runs (100 atoms): 496 to 1,152 s each on 16 vCPUs (AMD EPYC, Intel Xeon).", "r²SCAN+rVV10 elastic constants in VASP, 6 runs (100 atoms): 764 to 1,088 s each on 16 vCPUs (AMD EPYC, Intel Xeon).", "HSE06 levels in VASP, 4 runs (100 atoms): 130 to 234 s each on 16 vCPUs (AMD EPYC, Intel Xeon).", "r²SCAN optical spectrum in VASP, 4 runs (100 atoms): 434 to 732 s each on 16 vCPUs (AMD EPYC, Intel Xeon)."]}